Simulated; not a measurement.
{"formula": "K3Sb", "space_group": "Fm-3m", "property": "point defect", "of": {"defect": "V on K's site", "site_is_one_of": [["K", "4a", 0, 0, 0], ["K", "8c", 0.25, 0.25, 0.25]]}, "method": {"name": "r²SCAN+rVV10 supercell at one k-point, searched from several starting structures in PBEsol, corrected for its size, and set against HSE06's band edges", "program": "VASP 6.6.1, with our DFT code for the band edges and the permittivity, and pydefect 0.10.1 for the correction", "known_error": "Twenty-nine levels of Ti to Cu, nearly all in tetrahedral semiconductors, were 0.2 eV from measured ones on average, but both in gaps of over 3.5 eV were 0.8 too high; formation energies were 0.5 eV off for Schottky and Frenkel pairs, nearly all in halides, and a like calculation of neutral oxygen vacancies was 0.8 eV off."}, "notes": ["Charges from +4 to +2 were calculated, in a supercell of 48 atoms whose images lie 11.9 Å apart. There, at one mean-value k-point, away from Γ, VASP relaxed nine defect structures with PBEsol, and then, with r²SCAN+rVV10, the best at each charge that the defect held. A relaxation stops, often at its first step in the second functional, once it is predicted to gain under 4 meV more in the first or 8 meV in the second, and that gain is counted. One that runs out of steps may have up to 50 meV left. The size correction (after Kumagai and Oba) uses a static permittivity of 14.3.", "The band edges are HSE06's, by our DFT code, 1.5 eV apart. Aligned by the mean electrostatic potential, HSE06's valence-band top lies 0.19 eV below r²SCAN+rVV10's, and its conduction-band bottom 0.11 eV below r²SCAN+rVV10's, whose gap is 1.39 eV with the supercell's settings. These values leave out spin–orbit coupling, which narrows the ground state's gap by 0.13 eV. Unless it is said below, a deep level stays put while those edges move, so its depth changes by that edge's shift.", "The remaining notes are on the crystal's structure and ground state.", "The gap in r²SCAN+rVV10 is typically 20 to 30% too narrow, by our tests.", "With spin–orbit coupling a gap in r²SCAN+rVV10 is usually too narrow, so it needn't be nearer the real one than the gap without."], "caution": "Some of these results are doubtful; see the notes after them.", "structure": {"cell": {"a": 8.382}, "sites": [["K", "4a", 0, 0, 0], ["K", "8c", 0.25, 0.25, 0.25], ["Sb", "4b", 0.5, 0.5, 0.5]], "relaxed_in": "r²SCAN+rVV10", "starting_structure": "a measured one from the Crystallography Open Database"}, "values": {"stable_charges": null, "transition_levels": null, "formation_energy_with_fermi_level_at_valence_band_top_eV": null, "formation_energy_with_fermi_level_in_mid_gap_eV": null}, "ground_state": {"method": "r²SCAN+rVV10", "program": "our DFT code", "energy_above_hull_meV_per_atom": 0, "magnetic_order": "none"}, "notes_on_the_results": {"notes": ["The defect's levels aren't settled, since at a charge of +4 and +2 the whole cell rearranged. Started from the same rearrangement, the perfect supercell gains nothing that matters in PBEsol, so the rearrangement is the defect's own, and reaches too far for this cell.", "These further numbers aren't settled. States at a charge of +4 and +2 aren't counted, since the whole cell rearranged. If they are counted, then by r²SCAN+rVV10's own states, at +4 and +2, the charge is +2 throughout the gap, and the uncounted state at a charge of +4 misses being stable by 0.26 eV. The formation energy in mid-gap is then 3.51 eV, under the conditions of growth that favour the defect most.", "Another form of this crystal is 1 meV per atom lower, so this one may be unstable to a distortion that this supercell can't hold."]}, "run_times": {"this_property": ["Our DFT code, r²SCAN single point, 2 runs (4 atoms): 6 s (4×4×4 k-mesh) and 6 s (7×7×7 k-mesh) on 4 vCPUs (AMD EPYC).", "Our DFT code, r²SCAN single point with band energies, 2 runs (4 atoms, 4×4×4 k-mesh): 5 s (bands at 2 k-points) and 7 s (bands at 32 k-points) on 4 vCPUs (AMD EPYC).", "Our DFT code, HSE06 single point (4 atoms, 5×5×5 k-mesh): 11 s on 16 vCPUs (AMD EPYC).", "Our DFT code, r²SCAN single point with band energies (4 atoms, 5×5×5 k-mesh, bands at 4 k-points): 5 s on 4 vCPUs (AMD EPYC).", "Our DFT code, r²SCAN DFPT Γ-point phonons, permittivity and Born charges with their ground state (4 atoms, 6×6×6 k-mesh, further k-points of its own for the field's response): 28 s on 4 vCPUs (AMD EPYC).", "pydefect, finite-size charge corrections, 10 runs: 2 to 3 s each on 4 vCPUs, summing to 21 s.", "Its runs, timed or not, include those on the perfect crystal, and any on an element, but not those behind its hull of competing phases."]}}